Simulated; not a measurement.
{"formula": "Rh6Zn5Sn", "space_group": "Cmmm", "property": "optical response and colour of a metal", "method": {"name": "r²SCAN", "program": "dft", "known_error": "In our tests on 21 metals, its reflectance near 633 nm missed the measured one by 4 percentage points in the median, but by 19 to 28 in copper, TiN and AuAl₂, and in an earlier test by 38 in VN."}, "notes": ["The spectrum is that of independent particles, without local fields or spin–orbit coupling. The free electrons' damping isn't calculated, but taken as 0.1 eV. The transitions between bands are smeared by 0.1 eV, and their lifetimes, which would smooth peaks and dips, are left out.", "A reflectance is a flat surface's at normal incidence, and the colour is that of its mirror reflection in daylight. They and ε are means over polarisations. The film is free-standing and has that mean ε, and the sunlight is AM1.5G. The sphere is far smaller than the wavelength, and a value for a range is a mean over photon energy.", "The lowest plasmon is taken as the first energy at which ε₁ rises through zero with an ε₂ under 2, or under 5 if that zero is sharp. The strongest peak of energy loss can lie far higher. Over 8 eV ε₁ often grazes zero, so the plasmon can be many eV wide, and another zero could have counted. Its energy hasn't been tested against measurement."], "structure": {"cell": {"a": 4.28, "b": 12.827, "c": 6.044}, "sites": [["Rh", "4k", 0, 0, 0.245], ["Rh", "8n", 0, 0.3318, 0.2456], ["Zn", "2b", 0.5, 0, 0], ["Zn", "4i", 0, 0.1659, 0], ["Zn", "4j", 0, 0.1708, 0.5], ["Sn", "2c", 0.5, 0, 0.5]], "relaxed_in": "r²SCAN", "starting_structure": "a calculated one from the Alexandria database"}, "values": {"unscreened_plasma_energy_of_free_electrons_eV": 5.86, "least_unscreened_plasma_energy_over_polarisations_eV": 5.69, "polarisation_of_plasmon_and_onset": "none, as they are those of the mean ε", "lowest_plasmon_eV": 18.64, "interband_onset_eV": null, "reflectance_percent": {"450 nm": 51, "550 nm": 51, "633 nm": 50, "650 nm": 50}, "permittivity_at_633_nm": {"ε1": 0.72, "ε2": 17}, "interband_ε2": {"0.5 eV": 24, "0.75 eV": 16, "1 eV": 15, "1.25 eV": 13, "1.5 eV": 14, "2 eV": 17, "3 eV": 11, "5 eV": 4.4}, "colour_CIELAB": {"L*": 77, "a*": -1, "b*": 1, "C*": 1}, "sunlight_absorbed_by_an_opaque_piece_percent": 40, "daylight_through_a_10_nm_film_percent": 27, "width_of_hyperbolic_range_eV": 0.0, "absorption_of_a_small_sphere_in_water_um2_per_um3": {"400 to 700 nm": 18, "700 to 1350 nm": 7.9}, "mean_interband_ε2_from_800_to_2500_nm": 15}, "ground_state": {"method": "r²SCAN", "program": "dft", "energy_above_hull_meV_per_atom": 0, "magnetic_order": "none"}, "notes_on_the_results": {"notes": ["The free electrons' plasma energy is 5.86 eV (6.1 along a, 5.7 along b and 5.8 along c). The mean ε₁ first rises through zero at 1.77 eV, but with an ε₂ of 16 that is too damped to count as a plasmon. The lowest zero that is sharp, or has little loss, is the plasmon at 18.64 eV.", "Up to 8 eV, the mean ε₂ of the transitions between bands has local peaks of 17 at 2.1 eV and 8.2 at 5.8 eV. It is already over 1 at 0.3 eV, the lowest energy that is looked at, so no onset is given. A clear window, in which it stays under 1 just above the plasmon, is looked for only where the plasmon lies under 5 eV.", "Between 0.5 and 5 eV, a small sphere of it in water absorbs with its most prominent peak at 4.36 eV, where its cross-section for each volume is 66 μm² per μm³ and ε is −0.69 + 5.3i for the polarisation that absorbs most. The sphere's plasmon needs ε₁ near −3.5 and a small ε₂.", "From 1.69 eV to 1.86 eV, ε₁ is negative for one polarisation and positive for another, and that is the widest of several such stretches. But to count as hyperbolic it has to be larger in size than ε₂ in both, and no such range is 0.05 eV wide. Within that stretch it comes nearest at 1.76 eV, where ε is −0.29 + 16i along a, −0.63 + 16i along b and 0.68 + 15i along c."]}, "run_times": {"this_property": ["r²SCAN single point with independent-particle optics (12 atoms, 360 k-points, 180-point k-mesh for the optics, 172 bands, k·p interpolation between the k-points): 2.6 min on 4 vCPUs (AMD EPYC)."]}}